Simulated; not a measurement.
{"film": "amorphous Ga₂O₃", "defect": "one H in an oxygen vacancy", "method": "Plane-wave PAW DFT in VASP 6.6.1, with the potentials In_d, Ga_d_GW, Zn, O and H, at 450 eV, in a periodic amorphous cell of about 72 metal atoms, made self-consistent at the one k-point (¼, ¼, ¼). Each run begins with a rough one in PBEsol, which in a charged cell gives a BRMIX warning, as it starts from neutral atoms. Every run is a single point at a structure that r²SCAN relaxed in our DFT code, in a cell that a learned potential had quenched. A defect's structure is a minimum from a search about one site. It needn't be the lowest there, nor its charge the stable one. The cell has one defect for about 100 O, and a uniform background cancels any charge. Its O are matched to the perfect film's by the least movement, which also names any vacant site, and a distance from the defect is from the nearest of that site and its H. r²SCAN and LAK are meta-GGAs, and HSE06 is a screened hybrid. A hyperfine coupling, as ESR or ENDOR sees it, is between the cell's one unpaired electron and a nucleus, with the atoms at rest, scalar relativity and no spin–orbit coupling. It has an isotropic (Fermi contact) part and a dipolar one, and its principal values include both. The core's polarisation is included for O, and left out for the metals. The nuclear g-factors are 5.586 for ¹H, −0.758 for ¹⁷O, 1.231 for ¹¹⁵In, 1.344 for ⁶⁹Ga and 0.350 for ⁶⁷Zn, from PySCF's table. An atom's spin is that within its own sphere, so the atoms' spins add up to less than one, and H's small sphere holds only about 37% of a neutral H atom's. The spread is the share of the atoms over which the spin lies, by the participation ratio of their spins' sizes. The pattern's standard deviation is that in field of all the ESR lines together, resolved splittings included, from the couplings of all the cell's In, Ga and H, taken as those isotopes, over all directions, at a g of 2 and in a much greater field. It isn't one line's width, and where one nucleus gives most of it, ESR may see separate lines. In, Ga and Zn count as bonded to O within 2.65, 2.35 and 2.5 Å, and to H within 2.45, 2.2 and 2.25, and H to O within 1.3.", "film's_making": "The film is modelled by 8 cubic, periodic and stoichiometric cells of 180 atoms, with no surface and no hydrogen of their own. A learned potential cooled each from a melt, at 10 K/ps from 1,900 to 700 K, at no pressure. r²SCAN relaxed the cells to zero pressure, though a cube keeps a shear stress of about 1 GPa, and aged them: it put a vacancy (neutral, and +2) or a proton at each O, or a hydride beside each metal atom, relaxed, undid that and relaxed again, and kept any form that was over 0.04 eV lower with no O–O or metal–metal bond. A wider search can still find lower ones. A sputtered or ALD film isn't made so, and its structure may differ.", "known_errors": "Such a form is almost never the stable one, and many sites have none. Of about 2,100, 99% lay over the mean of the two neighbouring charges in HSE06, and a neutral H atom by 1.7 to 3.2 eV. In eight small radicals in r²SCAN, each element's largest principal values were on average within 3% of those of PySCF with all electrons. In another, whose spin lies in a p orbital of O, r²SCAN's isotropic part there was 50% too large, and HSE06's 4%. At a Zn with spin in its d shell, the core's term that is left out can exceed the isotropic coupling. In six defects' cells in r²SCAN, four k-points moved the largest isotropic coupling by at most 3%, though in three the gap closed, so a larger cell, which wasn't tried, might not hold the electron so. LAK's and HSE06's values are at r²SCAN's structure, and would differ at their own. No second code has repeated a film.", "lab_check": "Against the largest principal values at ten nuclei, of interstitial Zn in ZnSe, H in CaF₂, muonium in MgO and the radicals ZnH, GaO and InO, HSE06's median miss was 5%, with eight within 30%, which passes our bars of 15% and three quarters. r²SCAN's was 5%, and LAK's 6%. But the only Ga and In among them, in GaO and InO, were 46 and 68% too small in HSE06, 30 and 44% in r²SCAN, and 10 and 12% in LAK. We found no measured coupling of a vacancy, or in a film.", "series": "Hyperfine couplings: single H atoms in oxygen vacancies in amorphous Ga₂O₃", "cell": {"name": "cell 3, site 165, from a later search", "atoms_with_no_defect": "Ga72 O108", "side_Å": 12.74, "film's_density_g/cm³": 5.26}, "charge": "0", "hydrogen_is": "H on metal", "metals_about_the_vacant_site_in_the_perfect_film": "Ga3", "atoms_within_4_Å_of_the_defect_or_described_below,_by_their_numbers_in_this_cell,_xyz_in_Å": "the vacant site: 0.26 0.31 0.03; H 179: 0.00 0.00 0.00; Ga 68: 0.08 0.84 1.41; Ga 54: -1.28 -0.43 -0.92; O 167: 1.98 0.96 1.04; O 78: -0.37 -2.29 -0.63; O 75: -0.32 0.33 -2.47; O 135: -1.73 0.46 1.86; O 77: -0.50 2.58 1.03; O 83: -2.45 1.13 -0.75; Ga 50: 3.21 0.38 -0.19; O 147: 2.59 -0.67 -1.53; O 177: 1.59 2.61 -1.39; O 140: -0.66 -1.91 2.31; O 170: 0.70 0.45 3.14; O 136: -2.84 -1.38 -0.17; Ga 30: 0.45 1.96 -2.69; Ga 4: 0.65 3.56 -0.01; Ga 31: -0.83 -3.10 0.97; Ga 2: 2.77 -0.07 2.39; Ga 26: 1.05 -3.01 -1.64; Ga 8: -2.51 2.10 1.49; O 93: 2.23 -1.83 2.41; O 102: -2.18 -1.38 -2.74; Ga 35: -2.18 -0.86 3.07; O 91: -0.96 3.14 -2.39; Ga 14: -0.45 -0.94 -3.82; Ga 40: -0.61 4.92 -1.85; Ga 33: -1.98 -6.09 1.10; Ga 25: 2.36 4.60 2.57; O 124: -0.65 5.94 -0.07", "electrons": "one more than O²⁻, OH⁻, H⁻ and H₂ need", "spin's_spread": {"r²SCAN": 0.04, "LAK": 0.039, "HSE06": 0.037}, "atom_with_the_most_spin_in_its_sphere": {"r²SCAN": "Ga 4", "LAK": "Ga 4", "HSE06": "Ga 4"}, "nuclei,_which_are_any_H_and_the_atoms_with_the_most_spin_or_contact_density": [{"nucleus": "¹H of atom 179", "neighbours_(and_how_many_O_each_metal_has)": "Ga at 1.63 Å (5 O), Ga at 1.65 Å (4 O); nearest O at 2.40 and 2.43 Å", "spin_in_s,_p_and_d": {"r²SCAN": "0.001 0.000 0.000", "LAK": "0.000 0.000 0.000", "HSE06": "0.000 0.000 0.000"}, "isotropic_coupling_MHz": {"r²SCAN": 2.1, "LAK": 1.6, "HSE06": 1.4}, "principal_values_MHz": {"r²SCAN": [1.1, 1.4, 3.7], "LAK": [0.6, 0.9, 3.3], "HSE06": [0.4, 0.6, 3.1]}}, {"nucleus": "⁶⁹Ga of atom 4", "neighbours": "O at 1.82, 1.85 and 1.93 Å; nearest metal Ga at 2.61 Å", "from_the_defect_Å": 3.27, "in_the_perfect_film": "O at 1.80, 1.87, 1.87 and 1.88 Å; nearest metal Ga at 2.90 Å", "moved_from_there_Å": 2.07, "spin_in_s,_p_and_d": {"r²SCAN": "0.102 0.096 0.015", "LAK": "0.105 0.100 0.014", "HSE06": "0.107 0.102 0.016"}, "isotropic_coupling_MHz": {"r²SCAN": 2003, "LAK": 2059, "HSE06": 2063}, "principal_values_MHz": {"r²SCAN": [1937, 1940, 2134], "LAK": [1985, 1988, 2202], "HSE06": [1992, 1995, 2201]}}, {"nucleus": "⁶⁹Ga of atom 40", "neighbours": "O at 1.85, 1.87, 1.89 and 2.06 Å; nearest metal Ga at 2.61 Å", "from_the_defect_Å": 5.06, "in_the_perfect_film": "O at 1.82, 1.84, 1.84 and 1.85 Å; nearest metal Ga at 2.94 Å", "moved_from_there_Å": 0.26, "spin_in_s,_p_and_d": {"r²SCAN": "0.054 0.048 0.014", "LAK": "0.053 0.048 0.013", "HSE06": "0.056 0.051 0.016"}, "isotropic_coupling_MHz": {"r²SCAN": 1059, "LAK": 1032, "HSE06": 1076}, "principal_values_MHz": {"r²SCAN": [1020, 1024, 1132], "LAK": [991, 995, 1112], "HSE06": [1035, 1039, 1154]}}, {"nucleus": "¹⁷O of atom 124", "neighbours_(and_how_many_O_each_metal_has)": "Ga at 1.86 Å (4 O), Ga at 1.91 Å (4 O), Ga at 2.06 Å (4 O)", "from_the_defect_Å": 5.71, "in_the_perfect_film": "Ga at 1.84 Å (4 O), Ga at 1.87 Å (4 O), Ga at 1.99 Å (5 O)", "moved_from_there_Å": 0.62, "spin_in_s,_p_and_d": {"r²SCAN": "0.020 0.064 0.000", "LAK": "0.020 0.069 0.000", "HSE06": "0.021 0.062 0.000"}, "isotropic_coupling_MHz": {"r²SCAN": -189, "LAK": -187, "HSE06": -191}, "principal_values_MHz": {"r²SCAN": [-175, -176, -214], "LAK": [-174, -175, -212], "HSE06": [-178, -179, -218]}}, {"nucleus": "¹⁷O of atom 91", "neighbours_(and_how_many_O_each_metal_has)": "Ga at 1.84 Å (4 O), Ga at 1.86 Å (4 O), Ga at 1.89 Å (4 O)", "from_the_defect_Å": 3.93, "in_the_perfect_film": "Ga at 1.82 Å (4 O), Ga at 1.83 Å (4 O), Ga at 1.85 Å (4 O)", "moved_from_there_Å": 0.14, "spin_in_s,_p_and_d": {"r²SCAN": "0.009 0.070 0.000", "LAK": "0.009 0.071 0.000", "HSE06": "0.009 0.068 0.000"}, "isotropic_coupling_MHz": {"r²SCAN": -81, "LAK": -84, "HSE06": -82}, "principal_values_MHz": {"r²SCAN": [-67, -67, -110], "LAK": [-70, -70, -112], "HSE06": [-67, -67, -110]}}, {"nucleus": "⁶⁹Ga of atom 33", "neighbours": "O at 1.79, 1.86, 1.90 and 1.91 Å; nearest metal Ga at 3.10 Å", "from_the_defect_Å": 6.5, "in_the_perfect_film": "O at 1.81, 1.85, 1.85 and 1.94 Å; nearest metal Ga at 2.77 Å", "moved_from_there_Å": 0.92, "spin_in_s,_p_and_d": {"r²SCAN": "0.010 0.010 0.001", "LAK": "0.009 0.009 0.001", "HSE06": "0.009 0.010 0.001"}, "isotropic_coupling_MHz": {"r²SCAN": 201, "LAK": 179, "HSE06": 172}, "principal_values_MHz": {"r²SCAN": [194, 195, 214], "LAK": [172, 172, 192], "HSE06": [165, 166, 185]}}, {"nucleus": "⁶⁹Ga of atom 25", "neighbours": "O at 1.77, 1.81, 1.86 and 1.90 Å; nearest metal Ga at 2.82 Å", "from_the_defect_Å": 5.41, "in_the_perfect_film": "O at 1.76, 1.81, 1.85 and 1.91 Å; nearest metal Ga at 2.97 Å", "moved_from_there_Å": 0.17, "spin_in_s,_p_and_d": {"r²SCAN": "0.003 0.002 0.000", "LAK": "0.003 0.002 0.000", "HSE06": "0.003 0.002 0.000"}, "isotropic_coupling_MHz": {"r²SCAN": 61.9, "LAK": 55.6, "HSE06": 50.3}, "principal_values_MHz": {"r²SCAN": [60.1, 60.2, 65.3], "LAK": [53.7, 53.8, 59.3], "HSE06": [48.5, 48.6, 53.7]}}], "ESR_pattern's_standard_deviation_mT": {"whole": {"r²SCAN": 91.1, "LAK": 92.5, "HSE06": 93.4}, "without_the_nucleus_that_adds_most": {"r²SCAN": 43.3, "LAK": 42.1, "HSE06": 43.7}}, "run_times": ["r²SCAN single point with spin, and hyperfine couplings, in VASP (180 atoms): 1,648 s on 16 vCPUs (AMD EPYC).", "LAK single point with spin, and hyperfine couplings, in VASP (180 atoms): 2,196 s on 16 vCPUs (AMD EPYC).", "HSE06 single point with spin, and hyperfine couplings, in VASP (180 atoms): 4,046 s on 32 vCPUs (AMD EPYC)."]}